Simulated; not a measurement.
{"fragment": "Ru(tmm)", "formula": "RuC4H6", "abbreviations": {"tmm": "trimethylenemethane, C4H6"}, "face": "Ru(0001)", "about": "Part of a network of reactions for the thermal atomic layer deposition of Ru on itself. The slab was cut from the crystal at rev-vdW-DF2's lattice (a = 2.711, c = 4.276 Å), and is 6.4 Å thick, with its lowest 50% of atoms held. In rev-vdW-DF2's tests of this slab with Cl, CO and an adatom, a finer k-mesh than the energies' moved an energy of adsorption by up to 0.01 eV (0.5%), a wider cell (where the site was the same) by 0.01 eV (0.6%), and more held layers by 0.07 eV (3.3%), where the percentages are of those energies' mean size.", "method": "Plane-wave PAW DFT. rev-vdW-DF2 made the structures and vibrations, from starts that learned potentials proposed, and r²SCAN+rVV10, optB88-vdW and RPBE are single points on those structures. optB88-vdW is close kin to rev-vdW-DF2, so their agreement shows little, and RPBE has no dispersion, so it binds large fragments too weakly. A star marks what is adsorbed. Each fragment is alone in its cell on a clean face, where a film that grows is crowded and rough. Energies are electronic, with no zero-point energy unless they say so. The slab is Ru64, with its lowest 32 atoms held, in a cell of 1.02 nm² by 25 Å, with a dipole correction. Its k-mesh is 2×2 shifted for structures and 3×3 shifted for energies, which are extrapolated from a Gaussian smearing of 0.2 eV. Each energy had a search for lower electronic states. rev-vdW-DF2's also tested for a magnet, and the other methods have spin only where it found one. Free molecules and solids were relaxed in rev-vdW-DF2 too, in cells and meshes of their own, and each method has one cutoff for them and the slab. Atoms count as bonded within 1.22 times the sum of their covalent radii plus 0.1 Å, and hollows of different stacking aren't told apart. Wavenumbers are with the slab held still, so by the reduced mass the stretch of a bond to one of its atoms is too low, by up to about half where that atom is much the lighter.", "search": "The learned potential PET-MAD relaxed 64 starts, which were made by docking it at random sites. It then tried 32 changes to the lowest. Another learned potential relaxed 96 more starts. DFT relaxed 5 of the proposed structures.", "known_errors": ["Against 9 binding energies of H, O and small molecules on Ru, Rh and Ir, derived from measurements, the mean absolute error was 0.33 eV (29% of the mean size) in rev-vdW-DF2, 0.49 (43%) in r²SCAN+rVV10, 0.33 (29%) in optB88-vdW and 0.29 (25%) in RPBE. In rev-vdW-DF2, all of them were too strong. RPBE's error is mostly that of NH₃ and two alkanes, which it binds too weakly or not at all. In rev-vdW-DF2, 7 differences between them of over 0.2 eV (0.61 on average) were 25% off, and 100% had the right sign. So rev-vdW-DF2 missed our pass mark (0.2 eV and 25%, with differences under 50% off and 85% right in sign). Trends between faces are barely tested. No measured case had a halogen, a precursor or a large ligand, or was on Mo or a compound.", "In all 26 whole reactions that were checked against tabulated enthalpies (of metal halides, carbonyls and RuO₄), all four methods put the way from the gaseous precursor to the film too far uphill, by a mean 1.6 to 1.9 eV a molecule (47% to 57% of the mean size). Their spread doesn't show this error, and how it's shared among the steps is unknown.", "A random 75 early fragments were searched again, about three times as hard and from another seed. In rev-vdW-DF2 that found a state over 0.1 eV lower (3% of a mean formation energy) in 6 of them, by at most 0.8 eV. The larger ones among them had had about 50 to 65 starts on PET-MAD, where later ones have 112."], "first_starts_that_became_something_else_on_PET-MAD": {"Ru(CH2CCH2)(CH2)*": 1}, "formation_energy_eV": {"reaction": "Ru(solid) + 4 CH4(g) → Ru(tmm)* + 5 H2(g)", "rev-vdW-DF2": 3.75, "r²SCAN+rVV10": 3.92, "optB88-vdW": 3.86, "RPBE": 5.45, "range": "1.70 eV, 40% of their mean size (0.17 eV without RPBE)", "signs": "agree"}, "in_rev-vdW-DF2": {"bonded": "Ru to 4 Ru; C to 1 Ru; C to 3 Ru; C to 2 Ru", "bonds_to_the_slab_Å": {"Ru1–Ru(s)": [2.31, 2.31, 2.75, 3.05], "C5–Ru(s)": [2.19], "C6–Ru(s)": [2.34, 2.35, 2.52], "C9–Ru(s)": [2.33, 2.35]}, "own_bonds_Å": {"Ru1–C2": 2.12, "C2–C5": 1.47, "C5–C6": 1.47, "C5–C9": 1.47}, "bader_charge_e": -0.48, "bader_charges_e": {"Ru1": 0.13, "C2": -0.19, "C5": -0.07, "C6": -0.26, "C9": -0.26}, "work_function_eV": {"clean": 5.3, "with_it": 4.36}, "d_band_centre_of_the_bonded_atoms_when_clean_eV": -1.46, "largest_move_of_a_slab_atom_Å": 0.19, "wavenumbers_cm-1": "82 94 149 186 192 212 258 280 426 444 473 576 577 634 661 801 892 935 998 1014 1019 1044 1225 1249 1308 1345 1384 2546 2551 2899 2909 2929 2999", "poses_and_their_eV_above_it_on_the_structures_mesh": [["Ru to 4 Ru; C to 1 Ru; C to 3 Ru; C to 2 Ru", 0.0], ["Ru to 3 Ru; C to 1 Ru (×3)", 0.12], ["Ru to 4 Ru; C to 2 Ru; H to 1 Ru; C to 1 Ru", 0.12], ["Ru to 3 Ru; C to 1 Ru", 0.49]], "structure_Å": "Ru1 0.00 0.00 1.73; C2 1.41 0.79 3.09; H3 1.75 -0.07 3.69; H4 0.84 1.51 3.70; C5 2.47 1.41 2.29; C6 3.66 0.66 1.87; H7 3.75 -0.35 2.32; H8 4.63 1.23 2.05; C9 2.41 2.81 1.88; H10 1.59 3.39 2.33; H11 3.39 3.36 2.05; Ru(s) -1.89 -1.09 0.05; Ru(s) 1.00 -1.19 0.03; Ru(s) -0.53 1.47 0.03; Ru(s) 2.24 1.30 0.11; Ru(s) 3.64 -1.07 0.03; Ru(s) 4.97 1.26 0.02; Ru(s) 3.58 3.67 0.03"}, "run_times": ["a search for a fragment's poses with the learned potential PET-MAD (75 atoms): 240 s on 16 vCPUs (AMD EPYC).", "relaxations with a learned potential, and not DFT (75 atoms): 10 s on one shared H100.", "rev-vdW-DF2 relaxation of a slab, 6 runs (64 to 75 atoms): 29 to 227 s each on 16 vCPUs (AMD EPYC).", "rev-vdW-DF2 single point on a slab, with a search for lower electronic states, 3 runs (64 to 75 atoms): 18 to 319 s each on 16 vCPUs (AMD EPYC).", "r²SCAN+rVV10 single point on a slab, with a search for lower electronic states, 2 runs (64 to 75 atoms): 115 to 126 s each on 16 vCPUs (AMD EPYC).", "optB88-vdW single point on a slab, with a search for lower electronic states, 2 runs (64 to 75 atoms): 35 to 45 s each on 16 vCPUs (AMD EPYC).", "RPBE single point on a slab, with a search for lower electronic states, 2 runs (64 to 75 atoms): 31 to 36 s each on 16 vCPUs (AMD EPYC).", "rev-vdW-DF2 force constants of an adsorbate by finite differences in the DFT code, 2 runs (75 atoms): 428 to 542 s each on 16 vCPUs (AMD EPYC)."]}